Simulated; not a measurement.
{"formula": "Sn4(C2O4)(PO4)2", "space_group": "P2_1/c", "property": "electric field gradients and quadrupole couplings", "method": {"name": "r²SCAN", "program": "dft", "known_error": "In our tests on 74 crystals, 83 quadrupole couplings of various elements lay typically 10% from the measured ones, and within 25% four times in five, though small ones can be far off."}, "notes": ["The gradients are for atoms at rest. Vzz is the tensor's principal value of largest size. A coupling is the size of eQVzz/h, for the isotope's tabulated quadrupole moment Q (Stone, IAEA, INDC(NDS)-0833, 2021). A site's number counts its element's sites in the structure's order.", "Spin–orbit coupling is left out, which can move the gradients at and beside Sn. In our tests it moved some heavy elements' by next to nothing, and Bi's in Bi₂Se₃ by over half.", "The remaining notes are on the crystal's structure and ground state.", "The gap in r²SCAN is typically 20 to 30% too narrow, by our tests."], "caution": "Some of these results are doubtful; see the notes after them.", "structure": {"cell": {"a": 4.753, "b": 5.899, "c": 22.227, "beta": 96.16}, "sites": [["Sn", "4e", 0.2309, 0.128, 0.0682], ["Sn", "4e", 0.2512, 0.6589, 0.183], ["C", "4e", 0.4382, 0.5858, 0.0213], ["P", "4e", 0.2242, 0.7322, 0.8268], ["O", "4e", 0.0904, 0.1841, 0.6627], ["O", "4e", 0.2415, 0.5928, 0.2764], ["O", "4e", 0.2663, 0.5121, 0.0558], ["O", "4e", 0.348, 0.5018, 0.8109], ["O", "4e", 0.3648, 0.6692, 0.3867], ["O", "4e", 0.4828, 0.2132, 0.982]], "relaxed_in": "r²SCAN", "starting_structure": "a calculated one from the Materials Project"}, "values": {"sites": {"Sn1": {"Vzz_1e21_V_per_m2": -25.2, "asymmetry": 0.28}, "Sn2": {"Vzz_1e21_V_per_m2": -25.2, "asymmetry": 0.37}, "C": {"Vzz_1e21_V_per_m2": 3.71, "asymmetry": 0.3}, "P": {"Vzz_1e21_V_per_m2": -1.08, "asymmetry": 0.65}, "O1": {"Vzz_1e21_V_per_m2": 8.4, "asymmetry": 0.84, "Vzz_axis": "at 12° to its shortest bond (to P)", "isotope": "17O", "quadrupole_coupling_size_MHz": 5.2, "highest_NQR_line_MHz": 1.41}, "O2": {"Vzz_1e21_V_per_m2": 9.44, "asymmetry": 0.38, "Vzz_axis": "at 14° to its shortest bond (to P)", "isotope": "17O", "quadrupole_coupling_size_MHz": 5.84, "highest_NQR_line_MHz": 1.71}, "O3": {"Vzz_1e21_V_per_m2": -10.6, "asymmetry": 0.78, "Vzz_axis": "at 84° to its shortest bond (to C)", "isotope": "17O", "quadrupole_coupling_size_MHz": 6.55, "highest_NQR_line_MHz": 1.8}, "O4": {"Vzz_1e21_V_per_m2": 9.97, "asymmetry": 0.34, "Vzz_axis": "towards a neighbouring P", "isotope": "17O", "quadrupole_coupling_size_MHz": 6.17, "highest_NQR_line_MHz": 1.81}, "O5": {"Vzz_1e21_V_per_m2": 10.4, "asymmetry": 0.32, "Vzz_axis": "at 13° to its shortest bond (to P)", "isotope": "17O", "quadrupole_coupling_size_MHz": 6.44, "highest_NQR_line_MHz": 1.89}, "O6": {"Vzz_1e21_V_per_m2": -10.6, "asymmetry": 0.58, "Vzz_axis": "at 86° to its shortest bond (to C)", "isotope": "17O", "quadrupole_coupling_size_MHz": 6.53, "highest_NQR_line_MHz": 1.85}}}, "ground_state": {"method": "r²SCAN", "program": "dft", "energy_above_hull_meV_per_atom": 112, "magnetic_order": "none"}, "notes_on_the_results": {"notes": ["By Löwdin's projections, O3's p orbital along the axis of Vzz holds 1.77 electrons, and the two across it 1.51 each on average; O5's p orbital along the axis of Vzz holds 1.52 electrons, and the two across it 1.80 each on average; O6's p orbital along the axis of Vzz holds 1.76 electrons, and the two across it 1.50 each on average. These counts move charge from anions to cations, so they compare only between sites with like neighbours, and to about 0.03 electron. In our tests such counts followed large changes of a gradient, but not always those of about 10%.", "Where the asymmetry is near 1, Vzz's sign and axis say little."]}, "run_times": {"this_property": ["r²SCAN single point with electric field gradients (40 atoms, 70 k-points): 14 s on 16 vCPUs (AMD EPYC).", "r²SCAN single point (40 atoms, 70 k-points): 26 s on 16 vCPUs (AMD EPYC).", "Together these used 11 vCPU-minutes."]}}